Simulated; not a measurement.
{"formula": "Zr4MnZn3", "space_group": "P4/mmm", "property": "magnetic ground state among collinear orders", "method": {"name": "r²SCAN", "program": "dft", "known_error": "On metals of V to Ni other than oxides and halides in our tests, it told rightly whether a magnet has a net moment or is an antiferromagnet in 82 of 96, made strong magnets' net moments 14% too large on average, and gave moments to 13 of 22 that have no magnetic order. Its competing phases and elements may have used any of our builds. Put on one zero, their energies agreed within 0.13 meV per atom in nine of ten, but about one magnetic run in fifty ended in another state."}, "notes": ["The moments are spins alone, and a site's is that within a sphere whose radius is about 0.4 of its atom's shortest bond.", "A label such as Zr1 counts that element's sites, in the structure's order.", "Moments that are too large can reverse the polarisation's sign, as they do in iron.", "In our tests r²SCAN made most magnetic metals' net moments too large, a few by over half. A weak moment can be several times too large, and even a large one may not be real."], "caution": "Some of these results are doubtful; see the notes after them.", "values": {"magnetic_order": "ferromagnetic", "kind_of_order_is_decided_in_this_method": false, "net_moment_μB_per_formula_unit": 1.77, "magnetisation_T": 0.14, "site_moments_μB": {"Zr1": -0.45, "Mn": 3.4}, "spin_polarisation_at_fermi_level_percent": -20, "list_of_orders": [{"order": "parallel spins", "energy_meV_per_magnetic_atom": 0}, {"order": "spins opposed in none of the Mn–Mn pairs at 3.31 Å, none at 4.69 Å and all at 13.48 Å", "energy_meV_per_magnetic_atom": 2.0}, {"order": "spins opposed in 1/4 of the Mn–Mn pairs at 3.31 Å, half at 4.69 Å and none at 13.48 Å", "energy_meV_per_magnetic_atom": 139}, {"order": "spins opposed in half of the Mn–Mn pairs at 3.31 Å, all at 4.69 Å and all at 13.48 Å", "energy_meV_per_magnetic_atom": 213}, {"order": "spins opposed in all of the Mn–Mn pairs at 3.31 Å, none at 4.69 Å and all at 13.48 Å", "energy_meV_per_magnetic_atom": 344}]}, "structure": {"cell": {"a": 3.313, "c": 13.476}, "sites": [["Zr", "2g", 0, 0, 0.1258], ["Zr", "2g", 0, 0, 0.3759], ["Mn", "1c", 0.5, 0.5, 0], ["Zn", "1d", 0.5, 0.5, 0.5], ["Zn", "2h", 0.5, 0.5, 0.2524]], "relaxed_in": "r²SCAN", "starting_structure": "a calculated one from the Alexandria database"}, "ground_state": {"method": "r²SCAN", "program": "dft", "energy_above_hull_meV_per_atom": 39}, "notes_on_the_results": {"notes": ["By their coarse meshes of k-points, the list's energies can be several meV off.", "The polarisation is averaged over about 0.1 eV, and is negative since it favours the minority spin.", "The magnetic order is undecided, since the lowest states are too close to rank with confidence. One of them has opposed spins and no net moment, and the values are for another. The opposed moments on Zr are too small to count in the order's name, and over 0.5 μB they would make it ferrimagnetic.", "This is the lowest state found from nine collinear starts. The list's distances and energies, per Mn, are from rougher runs with fewer k-points, on the structure relaxed from parallel spins. With the full k-points, and relaxed only where that promised a gain, the best other state lies 1.3 meV per Mn higher. The list leaves out further states, from +213 up."]}}